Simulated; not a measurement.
{"material": "Fd-3m LaRh₂(111) on Pm-3m TbHg(111)", "family": "joints between two conductors", "design": {"substrate": "TbHg", "film": "LaRh2", "fit": 1}, "method": "One abrupt interface between two stoichiometric slabs in vacuum, at 0 K, with the film strained to the substrate. Indices are on the axes of each space group's standard setting. Each crystal was relaxed beforehand in r²SCAN+rVV10 in VASP. The learned potential PET-MAD ranked its faces and endings, and with D3 chose the arrangement, and but for magnetic metals and some other magnets set the film's thinning and inner displacements and each slab's far face, which DFT holds as they are. r²SCAN+rVV10 in our DFT code (PAW, 480 eV, dipole correction) relaxed up to 6 Å on each side of the interface, and the same atoms of each slab alone, for up to three pairs of endings. The values are those of the pair with the highest work of separation less the cost of its two cuts, which is the potential's less what the bare slabs gain in DFT.", "check_against_measurements": {"summary": "The works were compared with published values for 30 pairs. The 6 pairs of solid elements, whose values rest on estimated surface energies, were 0.27 J/m² off (root mean square), but the 24 of a metal on a carbide, nitride or boride, mostly measured as liquid drops and then raised by 28% (the median by which the solid metals' calculated surface energies exceed their liquids' measured surface tensions), were 1.3 J/m² too high on average, and their differences hardly beat predicting none (1.15 against 1.26 J/m²). The work functions of 41 faces, nearly all of elements, were 0.31 eV off, and 0.11 eV too low on average. Works between other compounds, and the distance, are unchecked. About a fifth of the library was added after this comparison: most of its magnets, ordered alloys and semimetals, every crystal of over 24 atoms, and those with Pr, Nd or a noble gas.", "properties": {"work of separation": {"bar": "missed, with an error in a change of 1.18 J/m², against a bar of 0.45 and 1.44 for predicting no change", "least_change_taken_as_resolved": "1.45 J/m²"}, "contact potential": {"bar": "missed, with an error in a change of 0.41 eV, against a bar of 0.30 and 0.82 for predicting no change", "least_change_taken_as_resolved": "0.45 eV"}}}, "known_limit": "Where our DFT code holds a lanthanide's 4f shell in the core, it uses pslibrary's PAW files with an added f projector. That projector was set by agreement with VASP, so a repeat in VASP isn't wholly independent.", "warnings": ["The 4f electrons of Tb are held in the core, as for a trivalent atom, by pslibrary's PAW files with an added f projector that was set by agreement with VASP.", "Nothing tests how far the two crystals would react in time, or whether this interface could be grown. Other faces, endings or oxygen contents can give very different values."], "substrate": {"formula": "TbHg", "space_group": "Pm-3m", "lattice_lengths_A": [3.695, 3.695, 3.695], "face": "(111)", "cells_in_the_ending": 1, "outer_planes_before_relaxing": "Tb, Hg at 1.1 Å, Tb at 2.1 Å", "on_the_relaxed_bare_face": "each element's outermost atom lies at a depth of 0.0 Å for Tb and 0.7 Å for Hg", "bare_work_function_eV": 2.77}, "film": {"formula": "LaRh2", "space_group": "Fd-3m", "lattice_lengths_A": [7.628, 7.628, 7.628], "face": "(111)", "cells_in_the_ending": 1, "outer_planes_before_relaxing": "Rh, La at 0.6 Å, Rh₃ at 2.2 Å", "on_the_relaxed_bare_face": "each element's outermost atom lies at a depth of 0.0 Å for Rh and 0.3 Å for La", "note": "The lattice lengths are the unstrained crystal's, and the bare levels the strained film's.", "bare_work_function_eV": 3.06}, "fit": "1 cell of LaRh₂(111) on 1 of TbHg(111), with [01-1] along [10-1], in 23.6 Å² and 30 atoms; the film is strained by −3.1% and −3.1% in the plane and +2.9% along its normal", "values": {"work_of_separation_J_per_m2": 3.4, "shortest_distance_across_A": 2.78, "contact_potential_eV": 0.29}, "standard_errors": {}, "definitions": {"work_of_separation_J_per_m2": "The energy to part the interface into two relaxed slabs, with the film still strained.", "shortest_distance_across_A": "The shortest distance between an atom of the substrate and one of the film.", "contact_potential_eV": "The film's work function less the substrate's, on the bare faces that join."}, "search": ["the learned potential PET-MAD, with D3's dispersion, relaxed 64 placings of 4 pairs of endings, and has a work of separation of 3.42 J/m² for this one", "TbHg ends, before relaxing and in one cell of its face, in Tb, Hg at 1.1 Å, Tb at 2.1 Å", "LaRh₂ ends, before relaxing and in one cell of its face, in Rh, La at 0.6 Å, Rh₃ at 2.2 Å", "the potential has no spin, and was given Y in place of Tb"], "other_endings": ["in the same DFT with TbHg ending in Hg, Tb at 1.1 Å, Hg at 2.1 Å, which ranks 0.90 J/m² behind: contact potential −0.82 eV and work of separation 2.51 J/m², with a bare work function of 3.88 eV for TbHg and Rh–Tb nearest across (its joined cell's furthest atom, of La, moved 0.25 Å)", "in the same DFT with TbHg ending in Hg, Tb at 1.1 Å, Hg at 2.1 Å and LaRh₂ ending in La, Rh₃ at 1.7 Å, which ranks 1.12 J/m² behind: contact potential −1.65 eV and work of separation 2.27 J/m², with a bare work function of 3.88 eV for TbHg, a bare work function of 2.23 eV for LaRh₂ and Rh–Hg nearest across (its joined cell's furthest atom, of Tb, moved 0.39 Å)"], "bonding": "shortest distance across 2.78 Å (Rh–Tb, the film's atom first); contacts within 1.17 times their covalent radii and 0.7 Å of both atoms' shortest: Rh–Tb 29.6 per nm² at 2.78–3.20 Å, La–Hg 4.2 per nm² at 3.11 Å, La–Tb 12.7 per nm² at 3.33–3.36 Å", "structure": {"cell_A": [[5.225, 0.0, 0.0], [-2.612, 4.525, 0.0], [0.0, 0.0, 38.4]], "symbols": "Hg Tb Hg Tb Hg Tb Hg Tb Hg Tb Hg Tb La Rh Rh Rh La Rh La Rh Rh Rh La Rh La Rh Rh Rh La Rh", "substrate_atoms": 12, "positions_from_the_learned_potential_A": [[-0.0, 3.02, 6.57], [2.61, 1.51, 7.47], [5.22, 0.0, 8.39], [-0.0, 3.01, 9.57], [2.61, 1.51, 10.64], [0.0, 0.0, 11.67], [0.0, 3.02, 12.74], [2.61, 1.51, 13.77], [0.0, 0.0, 14.9], [0.0, 3.01, 16.14], [2.61, 1.5, 16.79], [0.01, 0.0, 18.41], [0.01, 0.01, 31.83], [2.62, 0.0, 30.33], [1.32, 2.3, 30.33], [-1.27, 2.28, 30.31], [0.01, 0.01, 28.58], [2.62, 1.52, 28.11], [0.01, 3.02, 27.45], [2.63, 3.03, 25.8], [3.93, 0.76, 25.8], [1.31, 0.76, 25.8], [0.01, 3.02, 24.13], [0.01, 0.01, 23.52], [2.62, 1.51, 23.03], [0.02, 1.51, 21.24], [-1.3, 3.77, 21.26], [1.32, 3.78, 21.25], [2.63, 1.51, 19.85], [0.01, 3.03, 18.91]], "relaxed_positions_A": [[-0.0, 3.02, 6.57], [2.61, 1.51, 7.47], [5.22, 0.0, 8.39], [-0.0, 3.01, 9.57], [2.61, 1.51, 10.64], [0.0, 0.0, 11.67], [0.0, 3.02, 12.74], [2.61, 1.51, 13.74], [-0.0, 0.0, 14.92], [-0.01, 3.02, 16.11], [2.58, 1.52, 16.74], [-0.0, 0.01, 18.4], [0.02, 0.01, 31.8], [2.64, -0.01, 30.3], [1.33, 2.29, 30.29], [-1.25, 2.27, 30.28], [0.03, 0.0, 28.54], [2.64, 1.51, 28.07], [0.02, 3.02, 27.41], [2.64, 3.02, 25.77], [3.94, 0.76, 25.76], [1.33, 0.76, 25.76], [0.03, 3.02, 24.09], [0.03, -0.0, 23.48], [2.63, 1.51, 23.01], [0.01, 1.51, 21.21], [-1.31, 3.78, 21.18], [1.31, 3.77, 21.22], [2.62, 1.51, 19.85], [0.02, 3.02, 18.89]], "largest_force_eV_per_A": 0.038}, "run_times": ["structure search with the learned potential PET-MAD and D3 (30 atoms): 109 s on 16 vCPUs (AMD EPYC).", "r²SCAN+rVV10 relaxation of a slab in our DFT code, 4 runs (18 to 30 atoms): 131 to 589 s each on 16 vCPUs (Intel Xeon).", "r²SCAN+rVV10 single point of a slab in our DFT code, 5 runs (18 to 30 atoms): 112 to 618 s each on 16 vCPUs (Intel Xeon).", "r²SCAN+rVV10 relaxation of a slab in our DFT code, 3 runs (12 to 30 atoms): 30 to 148 s each on 16 vCPUs (Intel Xeon).", "r²SCAN+rVV10 single point of a slab in our DFT code, 2 runs (12 atoms): 36 to 47 s each on 16 vCPUs (Intel Xeon)."]}